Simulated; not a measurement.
{"formula": "Sr3Ga2N4", "space_group": "Pnna", "property": "large polarons", "method": {"name": "r²SCAN, by Fröhlich's model and Feynman's solution of it, from the band masses, the Born charges and the vibrations at Γ", "program": "dft", "known_error": "In our tests on six simple semiconductors and halides, the electrons' coupling lay within 20% of the value that follows from measurements in five (listed by Devreese, arXiv:cond-mat/0004497) and was half of it in CuCl (whose measured phonon we took from memory), and holes, edges of d or f bands and compounds of Pb, Bi or Po weren't tested."}, "notes": ["Masses are in electron masses, at the polar phonons' energy from each band edge, and α is the Fröhlich coupling. The model leaves out short-range forces, which can trap a carrier whatever its α.", "Here k is in the reciprocal vectors of the cell that is given.", "The remaining notes are on the crystal's structure and ground state.", "The gap in r²SCAN is typically 20 to 30% too narrow, by our tests."], "caution": "The crystal's structure or ground state is in some doubt; see the notes after the results.", "values": {"electron_frohlich_coupling": 1.38, "electron_polaron_binding_meV": 58, "electron_polaron_mass_m_e": 0.36, "hole_frohlich_coupling": null, "hole_polaron_binding_meV": null, "hole_polaron_mass_m_e": null, "mean_longitudinal_polar_phonon_meV": 42}, "structure": {"cell": {"a": 5.943, "b": 10.257, "c": 9.535}, "sites": [["Sr", "4c", 0.25, 0, 0.0959], ["Sr", "8e", 0.1093, 0.1545, 0.4126], ["Ga", "4c", 0.25, 0, 0.7704], ["Ga", "4d", 0.6612, 0.25, 0.25], ["N", "8e", 0.0079, 0.0955, 0.6684], ["N", "8e", 0.1254, 0.6469, 0.6245]], "relaxed_in": "r²SCAN", "starting_structure": "a measured one from the Crystallography Open Database"}, "ground_state": {"method": "r²SCAN", "program": "dft", "energy_above_hull_meV_per_atom": 0, "magnetic_order": "none"}, "notes_on_the_results": {"notes": ["ε∞ is 5.53 and ε₀ is 22.0, and 1/ε∞ − 1/ε₀, as a mean over directions, is 0.134. The longitudinal polar modes that screen most lie between 13 and 79 meV. One mean stands for them only roughly.", "Electrons, at Γ: the conductivity mass is 0.28, and α uses ⟨√m⟩² = 0.28. Summed over the polar modes, α is 1.38, and with a mean phonon of 42 meV the length √(ħ/2mω) is 18.2 Å. The polaron is bound by 58.5 meV, and its mass is 0.36.", "Holes, at Γ: the conductivity mass is 0.054, and α uses ⟨√m⟩² = 2.1. Summed over the polar modes, α is 3.89, and with a mean phonon of 41 meV the length √(ħ/2mω) is 6.6 Å. The polaron is bound by 168 meV, and its mass is 0.070. With the band's anisotropy, the coupling is taken to add to the polaron's mass as α = 1.41 would in a round band. By direction and band, the masses run from about 1.1 to 17 or more, so one mass stands for them only roughly. None of these numbers for the holes counts as a value, since in some directions their band turns back short of the energy at which its mass is fitted, which can make the conductivity mass several times too light, and since in r²SCAN another valley at a point near k = (0.21, 0.31, 0.49), or a flat stretch of the band, lies within 0.05 eV of their edge, and the model leaves that out.", "The remaining notes are on the crystal's structure and ground state.", "Learned potentials relaxed some other structures of this formula and put them higher, and DFT didn't calculate them, so one may still be lower."]}, "run_times": {"this_property": ["r²SCAN DFPT Γ-point phonons, permittivity and Born charges with their ground state (36 atoms, 24 k-points, further k-points of its own for the field's response): 9 s on one H100 GPU.", "r²SCAN DFPT Γ-point phonons with their ground state (36 atoms, 108 k-points): 12 s on one H100 GPU.", "r²SCAN single point with band energies, 3 runs (36 atoms, 16 k-points): from 15 s (bands at 11 k-points) to 32 s (bands at 56 k-points) on 16 vCPUs (AMD EPYC), summing to 64 s.", "r²SCAN single point with band energies (36 atoms, 16 k-points, bands at 4 k-points): 28 s on 4 vCPUs (AMD EPYC).", "Together these used 19 vCPU-minutes and 21 s of an H100."]}}